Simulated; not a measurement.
{"formula": "Na7Ba14CaN6", "space_group": "R-3c", "property": "magnetic ground state among collinear orders", "method": {"name": "r²SCAN+rVV10", "program": "dft", "known_error": "On metals with no moment on V to Ni or in an f shell in our tests, it told rightly whether a magnet has a net moment or is an antiferromagnet in 4 of 7, gave moments to 7 of 18 that have no magnetic order, and made weak magnets' moments several times too large. Its competing phases and elements may have used any of our builds. Put on one zero, their energies agreed within 0.13 meV per atom in nine of ten, but about one magnetic run in fifty ended in another state."}, "caution": "Some of these results are doubtful; see the notes after them.", "values": {"magnetic_order": "ferromagnetic", "kind_of_order_is_decided_in_this_method": false, "net_moment_μB_per_formula_unit": 0.39, "magnetisation_T": 0.004, "spin_polarisation_at_fermi_level_percent": -5, "list_of_orders": [{"order": "parallel spins", "energy_meV_per_magnetic_atom": 0}, {"order": "no moments", "energy_meV_per_magnetic_atom": 7.8}]}, "structure": {"cell": {"a": 11.316, "c": 62.973}, "sites": [["Na", "12c", 0, 0, 0.1658], ["Na", "12c", 0, 0, 0.2224], ["Na", "18e", 0.2908, 0, 0.25], ["Ba", "12c", 0, 0, 0.0524], ["Ba", "36f", 0.0119, 0.2782, 0.1205], ["Ba", "36f", 0.0409, 0.4218, 0.6494], ["Ca", "6b", 0, 0, 0], ["N", "36f", 0.0343, 0.1978, 0.0234]], "relaxed_in": "r²SCAN+rVV10", "starting_structure": "a calculated one from the Materials Project"}, "ground_state": {"method": "r²SCAN+rVV10", "program": "dft", "energy_above_hull_meV_per_atom": 0}, "notes_on_the_results": {"notes": ["By their coarse meshes of k-points, the list's energies can be several meV off.", "The polarisation is averaged over about 0.1 eV, and is negative since it favours the minority spin.", "The magnetic order is undecided, since no order with opposed spins was tried. The values are for parallel spins. The moment lies between the atoms. DFT often gives a metal weak moments that the real one lacks, so this one's may not be real.", "This is the lowest state found from two collinear starts. The list's distances and energies, per magnetic atom, are from rougher runs with fewer k-points, on the structure relaxed from parallel spins. With the two compared states relaxed and with the full k-points, the best other state lies 9.4 meV per magnetic atom higher. The atoms that count as magnetic here are 2/7 of the Na and 3/7 of the Ba."]}}